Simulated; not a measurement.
{"formula": "Na3OsN2", "space_group": "P2_1/c", "property": "electric field gradients and quadrupole couplings", "method": {"name": "r²SCAN", "program": "dft", "known_error": "These runs use's own PAW data, which differ from the ground state's."}, "notes": ["The gradients are for atoms at rest. Vzz is the tensor's principal value of largest size. A coupling is the size of eQVzz/h, for the isotope's tabulated quadrupole moment Q (Stone, IAEA, INDC(NDS)-0833, 2021). A site's number counts its element's sites in the structure's order.", "Spin–orbit coupling is left out, which can move the gradients at and beside Os. In our tests it moved some heavy elements' by next to nothing, and Bi's in Bi₂Se₃ by over half.", "We haven't compared a gradient at Os with measurement, so the known error doesn't cover it."], "caution": "Some of these results are doubtful; see the notes after them.", "values": {"sites": {"Na1": {"Vzz_1e21_V_per_m2": -1.59, "asymmetry": 0.88, "isotope": "23Na", "quadrupole_coupling_size_MHz": 3.99, "highest_NQR_line_MHz": 2.24}, "Na2": {"Vzz_1e21_V_per_m2": 0.6, "asymmetry": 0.17, "isotope": "23Na", "quadrupole_coupling_size_MHz": 1.51, "highest_NQR_line_MHz": 0.76}, "Na3": {"Vzz_1e21_V_per_m2": -0.83, "asymmetry": 0.98, "isotope": "23Na", "quadrupole_coupling_size_MHz": 2.08, "highest_NQR_line_MHz": 1.19}, "Os": {"Vzz_1e21_V_per_m2": 14.1, "asymmetry": 0.84, "Vzz_axis": "at 87° to its shortest bond (to N)", "isotope": "189Os", "quadrupole_coupling_size_MHz": 294, "highest_NQR_line_MHz": 163}, "N1": {"Vzz_1e21_V_per_m2": -6.19, "asymmetry": 0.08, "isotope": "14N", "quadrupole_coupling_size_MHz": 3.06, "highest_NQR_line_MHz": 2.36}, "N2": {"Vzz_1e21_V_per_m2": -6.58, "asymmetry": 0.17, "isotope": "14N", "quadrupole_coupling_size_MHz": 3.25, "highest_NQR_line_MHz": 2.58}}}, "structure": {"cell": {"a": 5.654, "b": 8.664, "c": 9.007, "beta": 113.39}, "sites": [["Na", "4e", 0.203, 0.0957, 0.1625], ["Na", "4e", 0.2392, 0.7471, 0.2619], ["Na", "4e", 0.2625, 0.0372, 0.5255], ["Os", "4e", 0.3626, 0.1107, 0.8853], ["N", "4e", 0.0776, 0.0361, 0.7333], ["N", "4e", 0.4856, 0.7081, 0.0711]], "relaxed_in": "r²SCAN", "starting_structure": "a calculated one from the Materials Project"}, "ground_state": {"method": "r²SCAN", "program": "dft", "energy_above_hull_meV_per_atom": 49, "magnetic_order": "none"}, "notes_on_the_results": {"notes": ["By Löwdin's projections in the DFT code, Os's d orbitals hold 6.65 electrons, and dxy + dx²−y² − (dxz + dyz)/2 − dz² is −0.87, with z along the axis of Vzz. These counts move charge from anions to cations, so they compare only between sites with like neighbours, and to about 0.03 electron. A positive imbalance makes Vzz more positive, but uneven p orbitals, which aren't counted, often outweigh it.", "Where the asymmetry is near 1, Vzz's sign and axis say little.", "The remaining notes are on the crystal's structure and ground state.", "At its size, the gap in r²SCAN is typically 20 to 40% too narrow, by our tests, and can be under half the real one."]}, "run_times": {"this_property": ["r²SCAN single point with electric field gradients (24 atoms, 108 k-points): 85 s on 4 vCPUs (Intel Xeon).", "r²SCAN single point (24 atoms, 108 k-points): 20 s on 16 vCPUs (Intel Xeon).", "Together these used 11 vCPU-minutes."]}}